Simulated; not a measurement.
{"formula": "Y3Te2S", "space_group": "C2/m", "property": "Bader charges", "method": {"name": "r²SCAN+rVV10, with Bader's analysis of the density", "program": "our DFT code", "known_error": "In our tests on over 100 crystals, our DFT code's and VASP's mean charges of an element differed by 0.01 e in the median, and by about 0.3 e at most, in perchlorates, where our DFT code's match a calculation with all the electrons."}, "notes": ["Sites are numbered by element in the order of the structure's list, and are given only where an element's atoms differ by 0.05 e or more.", "A Bader charge is not an oxidation state: in a salt it's usually smaller, and in an alloy it also counts how the atoms share the space.", "Our own script averages the atoms' charges, and gives any maximum of the density on a bond between two like atoms of a non-metal or metalloid to those atoms.", "Electrons between the atoms, as in an electride, count as an atom's unless the density has a maximum there.", "The values leave out spin–orbit coupling."], "structure": {"cell": {"a": 7.224, "b": 12.529, "c": 7.35, "beta": 109.15}, "sites": [["Y", "4i", 0.2079, 0, 0.7077], ["Y", "8j", 0.2472, 0.1801, 0.2843], ["Te", "2a", 0, 0, 0], ["Te", "2d", 0, 0.5, 0.5], ["Te", "4g", 0, 0.3424, 0], ["S", "4h", 0, 0.1684, 0.5]], "relaxed_in": "r²SCAN+rVV10", "starting_structure": "a calculated one from the Alexandria database"}, "values": {"mean_charges_e": {"Y": 1.63, "Te": -1.49, "S": -1.9}, "charges_of_unlike_sites_e": {"Te1": -1.46, "Te2": -1.59, "Te3": -1.45}, "mean_basin_volumes_Å3": {"Y": 16.7, "Te": 39.2, "S": 28.4}}, "ground_state": {"method": "r²SCAN+rVV10", "program": "our DFT code", "energy_above_hull_meV_per_atom": 52, "magnetic_order": "none"}, "run_times": {"this_property": ["Our DFT code, r²SCAN+rVV10 single point with Bader charges (12 atoms, 288 k-points): 18 s on 16 vCPUs (AMD EPYC)."]}}